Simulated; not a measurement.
{"formula": "Hf4Se", "space_group": "I-42d", "property": "Bader charges", "method": {"name": "r²SCAN, with Bader's analysis of the density", "program": "our DFT code", "known_error": "In our tests on over 100 crystals, our DFT code's and VASP's mean charges of an element differed by 0.01 e in the median, and by about 0.3 e at most, in perchlorates, where our DFT code's match a calculation with all the electrons."}, "notes": ["A Bader charge is not an oxidation state: in a salt it's usually smaller, and in an alloy it also counts how the atoms share the space.", "Our own script averages the atoms' charges, and gives any maximum of the density on a bond between two like atoms of a non-metal or metalloid to those atoms.", "Electrons between the atoms, as in an electride, count as an atom's unless the density has a maximum there.", "The values leave out spin–orbit coupling."], "values": {"mean_charges_e": {"Hf": 0.42, "Se": -1.67}, "mean_basin_volumes_Å3": {"Hf": 20.6, "Se": 23.3}}, "structure": {"cell": {"a": 8.311, "c": 6.129}, "sites": [["Hf", "16e", 0.0661, 0.1952, 0.3703], ["Se", "4a", 0, 0, 0]], "relaxed_in": "r²SCAN", "starting_structure": "a calculated one from the Alexandria database"}, "ground_state": {"method": "r²SCAN", "program": "our DFT code", "energy_above_hull_meV_per_atom": 87, "magnetic_order": "none"}, "run_times": {"this_property": ["Our DFT code, r²SCAN single point with Bader charges (10 atoms, 8×8×8 k-mesh): 98 s on 4 vCPUs (AMD EPYC)."]}}